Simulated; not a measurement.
{"formula": "Nd4Si2O7Se3", "space_group": "I4_1/amd", "property": "lattice thermal conductivity", "of": {"temperature_K": 300}, "method": {"name": "the phonons' Boltzmann equation with three-phonon, four-phonon and isotope scattering, and wave-like tunnelling between branches, on forces from r²SCAN", "program": "Our DFT code, phono3py 4.13 and FourPhonon 1.3, with our own scripts for the force constants", "known_error": "In our test of r²SCAN near 300 K on 44 crystals that are bonded in three dimensions, it lay typically 13% above single crystals' measured values and 50% above polycrystals', and one in ten was off by a factor of 2."}, "notes": ["The crystal is taken as perfectly ordered, and any mixing of its elements on one kind of site, as in a solid solution, would usually lower the conductivity, and greatly if their masses differ widely.", "The conductivity is a mean over directions, for the perfect lattice as it is at 0 K, whether or not that survives to this temperature.", "The force constants were fitted to the forces in 22 randomly displaced supercells, with Born charges found by perturbation theory in our DFT code with r²SCAN.", "The strongest bonds set the cubic forces' share, which says little of a loosely held atom.", "The carriers' medians are weighted by the heat that each mode carries, and that of the free path needn't be the product of the other two. These medians follow whichever modes still carry the heat, so more scattering can raise them.", "Branches are counted from the lowest at each wavevector.", "The phonons' mesh has 150 wavevectors, and a listed mode's share of the heat is that of all its equivalent wavevectors together. The modes nearest Γ also stand for the longer waves that the mesh misses, so their shares, and those of the lowest frequencies, depend on the mesh. The four-phonon rates are sampled at random, so the lifetime and share of a mode that is scattered mostly that way can be far off.", "Tunnelling between branches is in the conductivity, and is left out of the shares of the heat and of the medians.", "The 4f levels of Nd, which scatter phonons and hold heat in a real crystal, are left out.", "An element's sites are numbered in the order in which the structure lists them.", "Wavevectors q are in the reciprocal axes of the conventional cell.", "Our tests of these vibrations against measurement had no crystal with a partly filled 4f shell in the core.", "The remaining notes are on the crystal's structure and ground state.", "Nd is calculated as trivalent, with its 4f electrons held in the core, so their moment and levels are left out. Its PAW file is pslibrary's, regenerated with an added f projector that was set by agreement with VASP.", "The gap in r²SCAN is usually too narrow, but the 4f levels that are left out, above all Pr's and Tb's, can really lie inside a wide gap, and make the real one narrower still."], "structure": {"origin_choice": 2, "cell": {"a": 12.124, "c": 14.471}, "sites": [["Nd", "16g", 0.1723, 0.4223, 0.875], ["Nd", "16h", 0, 0.0098, 0.334], ["Si", "16h", 0, 0.1258, 0.0938], ["O", "8e", 0, 0.25, 0.1393], ["O", "16h", 0, 0.0242, 0.1695], ["O", "32i", 0.1177, 0.1093, 0.0412], ["Se", "4a", 0, 0.75, 0.125], ["Se", "4b", 0, 0.25, 0.375], ["Se", "16f", 0.3535, 0, 0]], "relaxed_in": "r²SCAN", "starting_structure": "a calculated one from the Materials Project"}, "values": {"conductivity_W_per_m_K": 1.3, "conductivity_by_axis_W_per_m_K": {"a": 1.5, "b": 1.5, "c": 1.1}, "isotopically_pure_conductivity_W_per_m_K": 1.4, "conductivity_in_100_nm_grains_W_per_m_K": 1.1, "conductivity_by_axis_within_one_100_nm_grain_W_per_m_K": {"a": 1.2, "b": 1.2, "c": 0.95}, "frequency_below_which_heat_is_carried_in_100_nm_grains_cm-1": {"50%": 52, "90%": 174}, "percent_of_heat_by_the_lowest_three_branches_in_100_nm_grains": 43, "lattice_thermal_diffusivity_mm2_per_s": 0.69, "isochoric_heat_capacity_MJ_per_m3_K": 1.95, "heat_carriers": {"median_free_path_nm": 16, "median_speed_km_per_s": 2.5, "median_lifetime_ps": 5.9, "percent_of_heat_capacity_that_carries_half_the_heat": 0.51}, "frequency_below_which_heat_is_carried_cm-1": {"50%": 47, "90%": 151}, "percent_of_heat_by_frequency_cm-1": {"0 to 50": 52, "50 to 100": 29, "100 to 150": 9, "150 to 200": 4, "200 to 250": 1, "250 to 300": 1, "300 to 350": 0, "over 350": 5}, "percent_of_heat_by_branch": {"1": 14, "2": 29, "3": 6, "4": 2, "5": 5, "6": 10, "7 to 192": 33}, "modes_that_carry_the_most_heat": [{"branch": 2, "at": "q = (1/5, 0, 0)", "equivalent_wavevectors": 4, "frequency_cm-1": 17, "speed_km_per_s": 3.1, "lifetime_ps": 45, "percent_of_heat": 6.9}, {"branch": 6, "at": "q = (1/5, 0, 1/3)", "equivalent_wavevectors": 8, "frequency_cm-1": 52, "speed_km_per_s": 4.6, "lifetime_ps": 7.4, "percent_of_heat": 5.8}, {"branch": 2, "at": "q = (1/5, 1/5, 1/3)", "equivalent_wavevectors": 8, "frequency_cm-1": 34, "speed_km_per_s": 3.0, "lifetime_ps": 17, "percent_of_heat": 4.7}, {"branch": 2, "at": "q = (1/5, 0, 1/3)", "equivalent_wavevectors": 8, "frequency_cm-1": 29, "speed_km_per_s": 3.1, "lifetime_ps": 12, "percent_of_heat": 4.5}, {"branch": 2, "at": "q = (1/5, 1/5, 0)", "equivalent_wavevectors": 4, "frequency_cm-1": 25, "speed_km_per_s": 3.0, "lifetime_ps": 26, "percent_of_heat": 3.5}, {"branch": 6, "at": "q = (1/5, 1/5, 1/3)", "equivalent_wavevectors": 8, "frequency_cm-1": 57, "speed_km_per_s": 3.8, "lifetime_ps": 7.5, "percent_of_heat": 3.4}, {"branch": 1, "at": "q = (1/5, 0, 0)", "equivalent_wavevectors": 4, "frequency_cm-1": 14, "speed_km_per_s": 2.6, "lifetime_ps": 26, "percent_of_heat": 2.8}, {"branch": 3, "at": "q = (1/5, 0, 0)", "equivalent_wavevectors": 4, "frequency_cm-1": 31, "speed_km_per_s": 5.4, "lifetime_ps": 5.8, "percent_of_heat": 2.8}], "heat_capacity_weighted_anharmonic_linewidth_percent_of_frequency": 2.4, "cubic_forces_at_classical_thermal_displacements_percent_of_harmonic": 14, "four_phonon_percent_of_heat_carrying_phonons_scattering": 20, "tunnelling_percent_of_conductivity": 29}, "ground_state": {"method": "r²SCAN", "program": "our DFT code", "energy_above_hull_meV_per_atom": 0, "magnetic_order_without_4f_moments": "none"}, "notes_on_the_results": {"notes": ["The conductivity would be 34% higher without four-phonon scattering, and 2% higher in the relaxation-time approximation.", "Our own correction for the longest sound waves, which phono3py's mesh samples poorly, gives 11% of the conductivity.", "The grains' walls are taken to scatter every phonon. The conductivity in grains includes 0.39 W/(m K) of tunnelling, which was calculated again with the walls' scattering added to the modes' widths. The values by axis within one grain include tunnelling.", "Tunnelling isn't calculated again for the mean values without four-phonon scattering and with one isotope of each element, but is held at 0.39 W/(m K).", "By the fitted force constants, the lowest optical mode at Γ is 31 cm⁻¹, moving the atoms mostly perpendicular to c, with 56% of its kinetic energy on Nd (47% on Nd2), 28% on Se (16% on Se3) and 16% on O; and the lowest mode of the waves that double the cell, at the zone-boundary point q = (0, 0, 1), is 26 cm⁻¹, moving the atoms mostly perpendicular to c, with 55% of its kinetic energy on Nd (46% on Nd2), 30% on Se (18% on Se3 and 11% on Se2) and 14% on O. Under 40 cm⁻¹ the fit can be off by tens of cm⁻¹, and can hide a weak instability. A mode can be low because its atoms are heavy, so these shares needn't show which atom is held most loosely.", "A separate calculation of its harmonic spectrum, by frozen waves, found no imaginary mode at its own wavevectors."]}, "run_times": {"this_property": ["Drawing of randomly displaced supercells: 4 s on 4 vCPUs (Intel Xeon).", "Our DFT code, r²SCAN single point, 26 runs: from 41 s (256 atoms, 1 k-point) to 5.6 min (320 atoms, 2 k-points) on 16 vCPUs, summing to 52 min.", "Our DFT code, r²SCAN DFPT permittivity and Born charges with their ground state (64 atoms, 16 k-points, 144-point k-mesh for the field's response in a reduced basis): 34 min on 32 vCPUs (Intel Xeon).", "phono3py and FourPhonon, phonon Boltzmann transport with three-phonon scattering and randomly sampled four-phonon processes, after a fit of force constants to given forces (64 atoms, 150 three-phonon q-points): 17 min on 16 vCPUs (AMD EPYC).", "Together these used 37 vCPU-hours."]}}